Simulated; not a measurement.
{"material": "amorphous Zr₆₂Ti₃₈ oxide", "nominal_atomic_percent": {"O": 66.67, "Ti": 12.67, "Zr": 20.67}, "how_its_cells_were_made": "The learned potential PET-MAD-S 1.6 cooled 6 melts of about 102 atoms (starting temperature 3600 to 4300 K) at 78 to 94 K/ps, with its pressure corrected to DFT's, to 45% of their starting temperature, and then to 300 K in a few ps. VASP, in r²SCAN+rVV10 without spin, then relaxed each glass's atoms and volume at 0 K. Springs kept the hot anions from pairing. So fast a quench leaves more disorder than a real glass has, and the composition may really crystallise or unmix.", "cell": "Number 4 of 6. One cell's values scatter about the glass's.", "atoms_in_the_cell": {"O": 68, "Ti": 13, "Zr": 21}, "structure": {"method": "A learned potential's quench, last relaxed in r²SCAN+rVV10 by our DFT code.", "cubic_cell_side_angstrom": 10.747, "positions_angstrom": {"O": [[3.39, 6.81, 9.09], [7.39, 3.63, 0.02], [3.64, 10.7, 7.8], [2.73, 2.06, 5.96], [5.66, 3.33, 8.02], [7.3, 5.42, 5.12], [1.81, 5.88, 2.61], [3.13, 8.55, 6.44], [9.08, 6.78, 6.88], [9.14, 2.0, 1.47], [2.24, 10.53, 3.15], [0.27, 4.83, 5.73], [5.75, 6.2, 10.05], [2.92, 7.55, 0.73], [4.34, 1.37, 9.88], [0.94, 5.48, 8.45], [0.13, 2.79, 10.35], [3.4, 5.18, 6.81], [4.4, 6.08, 4.07], [1.02, 8.04, 8.16], [7.61, 1.71, 3.58], [10.46, 5.83, 0.28], [9.1, 4.17, 3.75], [9.19, 4.59, 9.18], [1.22, 10.23, 5.98], [4.37, 0.15, 4.91], [0.33, 8.22, 0.27], [2.06, 4.81, 10.61], [6.44, 10.19, 3.05], [5.25, 3.54, 5.4], [6.7, 0.52, 5.88], [0.23, 3.78, 2.31], [8.43, 7.7, 9.91], [7.21, 9.03, 7.15], [3.51, 8.29, 3.33], [4.06, 4.92, 1.82], [0.65, 8.75, 2.92], [8.93, 8.91, 5.13], [6.13, 6.18, 7.15], [2.63, 9.43, 9.71], [4.86, 1.95, 3.05], [6.15, 0.22, 8.66], [0.89, 0.37, 8.3], [0.85, 1.88, 4.24], [5.06, 8.55, 8.42], [2.64, 2.94, 8.67], [9.47, 10.73, 3.21], [5.0, 3.24, 0.29], [9.14, 10.31, 8.17], [8.45, 2.0, 9.03], [3.81, 10.49, 0.89], [5.77, 9.14, 10.59], [8.53, 10.51, 10.56], [5.27, 7.17, 1.66], [2.92, 3.66, 3.72], [0.59, 0.16, 0.47], [0.97, 7.27, 5.06], [6.38, 4.52, 2.85], [2.72, 2.02, 1.7], [0.16, 2.87, 7.73], [9.59, 6.71, 3.36], [6.35, 1.09, 0.8], [5.52, 8.3, 5.45], [8.67, 8.75, 1.79], [8.01, 3.51, 6.62], [8.12, 5.71, 1.35], [7.23, 7.37, 3.72], [9.6, 1.4, 5.72]], "Ti": [[9.64, 8.83, 3.34], [4.71, 7.56, 10.37], [4.66, 4.36, 3.74], [1.99, 9.65, 7.91], [7.95, 5.54, 3.32], [3.45, 6.65, 2.36], [4.46, 1.54, 1.06], [6.09, 0.97, 4.1], [1.22, 3.81, 9.2], [4.37, 10.3, 9.67], [9.15, 3.33, 7.99], [6.51, 4.44, 6.48], [9.38, 7.34, 0.59]], "Zr": [[5.2, 10.0, 6.69], [5.59, 8.37, 3.36], [9.73, 2.16, 3.47], [2.14, 3.91, 1.66], [7.48, 7.36, 5.86], [2.93, 1.5, 3.9], [1.83, 9.65, 1.2], [10.16, 0.76, 9.73], [9.34, 4.02, 0.44], [3.8, 3.31, 7.13], [7.43, 9.33, 9.19], [2.02, 8.95, 4.61], [6.04, 4.93, 0.85], [6.33, 2.18, 9.66], [8.0, 0.23, 1.7], [8.56, 10.52, 6.3], [4.22, 6.97, 7.24], [0.24, 5.37, 3.86], [1.47, 6.84, 9.99], [0.23, 6.53, 6.83], [0.8, 1.48, 6.34]]}}, "density": {"method": "The volume that VASP's r²SCAN+rVV10 gave after the learned potential's quench.", "known_error": "It was 4% from the measured density (root mean square) in 45 oxide glasses and dense films.", "g_per_cm3": 4.85}, "thermal_conductivity": {"method": "Calculated by the harmonic theory of Allen and Feldman, in r²SCAN+rVV10 without spin, by our plane-wave PAW DFT code. That relaxed the cell's atoms again at its volume, to 0.003 eV/Å, and found its force constants by perturbation theory, at 500 eV and Γ. They were interpolated to 4×4×4 wavevectors, with the long-ranged forces of the Born charges. A mode's diffusivity sums its couplings to the others by the heat flux, and we gave that sum's delta function a Gaussian's standard deviation of 1.2 meV, which is four spacings of the lower half of the modes. The modes have Bose–Einstein statistics, and the structure is frozen at every temperature. Anharmonicity, the long free paths of sound waves, any electrons' heat and a film's interfaces are left out.", "known_error": "It usually reads low, and it failed its check on films. For about 55 bulk oxide glasses at room temperature, it gave a median 0.8 of the measured value, and 0.65 to 1.1 for eight in ten. About a quarter of those were measured as diffusivities, which we multiplied by our own heat capacities. For 19 oxide and nitride films the median was 0.8 too, but that range was 0.5 to 1.6, and it predicted the changes between one laboratory's films no better than assuming none. In–Zn and In–Ga–Zn oxides read 0.45 to 0.75, and no oxide of Hf or Zr could be checked. Other temperatures are nearly unchecked, and the cold values can be much lower still, as Si₃N₄'s was at 100 K.", "at_300_k_w_per_m_k": 1.01, "along_x_y_and_z_at_300_k_w_per_m_k": [1.07, 0.959, 0.997], "by_temperature_w_per_m_k": {"100 K": 0.47, "150 K": 0.676, "200 K": 0.825, "250 K": 0.932, "300 K": 1.01, "400 K": 1.1, "500 K": 1.16, "600 K": 1.19}}, "dielectric_response": {"method": "Perturbation theory in r²SCAN+rVV10 by our DFT code, on a shifted 2×2×2 mesh, with the ions' part from the harmonic modes at Γ. One soft mode can dominate that part in a cell.", "known_error": "These weren't themselves checked against measurements. In 356 oxide cells both constants were a median 2% above those of a method in VASP, whose static constant erred by about 25% against measured oxides. That one was 1.6 to 1.8 times too high for five of nine films with much La or Zr, and only 0.4 to 0.6 of the four highest measured constants, those of Nb₂O₅, SrTa₂O₆, LaLuO₃ and a bismuth borate.", "electronic_dielectric_constant": 4.91, "static_dielectric_constant": 23.6, "mean_born_charges_e": {"O": -2.57, "Ti": 4.82, "Zr": 5.34}}, "run_times": ["r²SCAN+rVV10 relaxation, perturbation theory with a field and Allen–Feldman sums in our DFT code (102 atoms): 575 s on 16 vCPUs (AMD EPYC)."]}